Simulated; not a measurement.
{"formula": "Au2Zn", "space_group": "Cmcm", "property": "Mössbauer parameters", "of": {"nucleus": "197Au"}, "method": {"name": "r²SCAN", "program": "dft", "known_error": "Those of linear gold(I) were 11 to 38% too small, and those of square-planar gold(III) up to 1.9 mm/s off, most of all where the measured one is near zero."}, "notes": ["Spin–orbit coupling is left out, which can move the gradients at and beside Au. In our tests it moved some heavy elements' by next to nothing, and Bi's in Bi₂Se₃ by over half.", "Where the asymmetry is near 1, the signs and Vzz's axis say little."], "caution": "Some of these results are doubtful; see the notes after them.", "values": {"sites": {"Au1": {"isomer_shift_mm_per_s": null, "quadrupole_splitting_mm_per_s": 1.49, "Vzz_1e21_V_per_m2": 13.9, "asymmetry": 0.23, "Vzz_axis": "along a"}, "Au2": {"isomer_shift_mm_per_s": null, "quadrupole_splitting_mm_per_s": -0.82, "Vzz_1e21_V_per_m2": -6.84, "asymmetry": 0.9, "Vzz_axis": "along c"}}}, "structure": {"cell": {"a": 3.742, "b": 12.501, "c": 4.189}, "sites": [["Au", "4c", 0, 0.0751, 0.25], ["Au", "4c", 0, 0.7601, 0.25], ["Zn", "4c", 0, 0.4134, 0.25]], "relaxed_in": "r²SCAN", "starting_structure": "a guess, made by putting other elements into another crystal's structure, and relaxing or resizing it with learned potentials"}, "ground_state": {"method": "r²SCAN", "program": "dft", "energy_above_hull_meV_per_atom": 11, "magnetic_order": "none"}, "notes_on_the_results": {"notes": ["The parameters are for atoms at rest. Velocities are for the γ ray of 77.3 keV. The splitting has the sign of eQVzz, for the ground level's tabulated quadrupole moment Q of +547 mb (Stone, IAEA, INDC(NDS)-0833, 2021). A site's number counts its element's sites in the structure's order.", "At Au1 the isomer shift comes out as +0.99 mm/s.", "At Au2 the isomer shift comes out as +0.31 mm/s.", "At Au2, a coarser mesh of k-points changes the quadrupole splitting by 0.05 mm/s.", "By Löwdin's projections in the DFT code, Au1's d orbitals hold 9.78 electrons, and dxy + dx²−y² − (dxz + dyz)/2 − dz² is −0.02, with z along the axis of Vzz; Au2's d orbitals hold 9.77 electrons, and dxy + dx²−y² − (dxz + dyz)/2 − dz² is 0.00, with z along the axis of Vzz. These counts move charge from anions to cations, so they compare only between sites with like neighbours, and to about 0.03 electron. A positive imbalance makes Vzz more positive, but uneven p orbitals, which aren't counted, often outweigh it.", "The isomer shift is against a source in Pt, from the density at the nucleus by a straight line that is fitted to the measured shifts of 12 sites. It misses those by nearly a fifth of their range, so the shift isn't given as a value.", "The remaining notes are on the crystal's structure and ground state.", "Another structure of this formula, one built by analogy with a form of MgAu₂, in space group Immm, lies 6 meV per atom below the crystal."]}, "run_times": {"this_property": ["r²SCAN single point with electric field gradients (6 atoms, 4,200 k-points): 37 s on 4 vCPUs (Intel Xeon).", "r²SCAN single point with electric field gradients on a coarser k-mesh as a check (6 atoms, 1,920 k-points): 23 s on 4 vCPUs (Intel Xeon).", "r²SCAN single point (6 atoms, 900 k-points): 1.7 min on 4 vCPUs (Intel Xeon).", "Together these used 11 vCPU-minutes."]}}